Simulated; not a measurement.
{"formula": "Fr2VCl6", "space_group": "I4/mmm", "property": "effective masses", "method": {"name": "r²SCAN+U+rVV10 without spin–orbit coupling or phonons, as the bare bands' conductivity masses, averaged over each edge's carriers at 300 K", "program": "The DFT code and BoltzTraP2 26.3.1"}, "notes": ["A carrier's mass is the harmonic mean over directions.", "The distance to the next band is the least at one k-point, among the states within 0.1 eV of the edge.", "The masses are averaged over magnetic domains.", "A density-of-states mass is that of one band with both spins which would hold as many carriers.", "The moments are held in their order, which a real crystal may have lost at 300 K. Another order, even of nearly the same energy, can halve or double a heavy mass.", "These masses can depend strongly on the U, and with the same U two codes differed by a quarter in one of our tests. Real carriers in such a crystal may hop as small polarons, which are left out.", "Coordinates of k are in the reciprocal axes of the conventional cell.", "The remaining notes are on the crystal's structure and ground state.", "Nearly all the compounds of Fr from which the hull is built are copies of like elements' compounds, so a missing competing phase is likelier than usual.", "In our tests on five chlorides and bromides, the gap in r²SCAN with a U was up to 1.5 eV too narrow.", "r²SCAN+U+rVV10 can choose the wrong magnetic order, or give one to a crystal that really has none.", "A U can give moments to a compound with one d electron that really has none, as it does the metal SrVO₃, and VO₂, whose ions really pair.", "With a U, an order of the d orbitals can distort a crystal far more than it really does."], "caution": "Some of these results are doubtful; see the notes after them.", "structure": {"cell": {"a": 7.224, "c": 10.401}, "sites": [["Fr", "4d", 0, 0.5, 0.25], ["V", "2a", 0, 0, 0], ["Cl", "4e", 0, 0, 0.2252], ["Cl", "8h", 0.2268, 0.2268, 0]], "relaxed_in": "r²SCAN+U+rVV10 (U = 1 eV on V)", "starting_structure": "a guess, made by putting other elements into another crystal's structure, with its cell estimated from like compounds, by learned potentials and a fit to DFT's volumes"}, "values": {"electron_mass_mₑ": 3.3, "electron_masses_by_direction_mₑ": {"in the ab plane": 2.8, "along c": 5.2}, "electron_density_of_states_mass_mₑ": 1.8, "effective_density_of_conduction_states_at_300_K_per_cm3": 6.3e+19, "conduction_bottom_at": "zone-boundary point k = (0, 0, 1)", "distance_to_the_next_conduction_band_of_its_spin_eV": 0.14, "distance_to_the_conduction_bottom_of_the_other_spin_eV": 0.82, "hole_mass_mₑ": 7.0, "hole_masses_by_direction_mₑ": {"in the ab plane": 5.0, "along c": 38}, "hole_density_of_states_mass_mₑ": 5.6, "effective_density_of_valence_states_at_300_K_per_cm3": 3.3e+20, "valence_top_at": "zone-boundary point k = (0, 0, 1)", "distance_to_the_next_valence_band_of_its_spin_eV": 0.36, "distance_to_the_valence_top_of_the_other_spin_eV": 0.42}, "ground_state": {"method": "r²SCAN+U+rVV10", "program": "dft", "energy_above_hull_meV_per_atom": 0, "magnetic_order": "ferromagnetic", "kind_of_order_is_decided_in_this_method": false}, "notes_on_the_results": {"notes": ["The gap of these bands, 1.03 eV, is well under HSE06's, 2.42, but HSE06 can overstate the gaps of such compounds, so either may be the nearer.", "The remaining notes are on the crystal's structure and ground state.", "The crystal's relaxation began in space group Fm-3m with 9 atoms in the primitive cell, and didn't keep that symmetry.", "The magnetic order is undecided, since the lowest states are too close to rank with confidence. The spins lie 7.2 Å or more apart and hardly couple, so they would be paramagnetic at all but the lowest temperatures.", "The gap depends on the order: in r²SCAN+U+rVV10 and on the same k-points, another state, with opposed spins and no net moment, has a gap that is 0.20 eV wider."], "on_the_method": {"known_error": "We have no test on magnets or on bands as narrow as its electrons' and holes', whose masses depend strongly on the functional and the U, and whose real carriers often hop as small polarons."}}, "run_times": {"this_property": ["r²SCAN+U+rVV10 single point with band energies, 5 runs (9 atoms, 144 k-points, spin-polarised): from 11 s (bands at 40 k-points) to 48 s (bands at 196 k-points) on 16 vCPUs, summing to 2.5 min.", "BoltzTraP2, band interpolation and Boltzmann transport (9 atoms, 8 bands, 216 irreducible k-points): 8 s on 4 vCPUs (AMD EPYC).", "Together these used 41 vCPU-minutes."]}}